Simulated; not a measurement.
{"formula": "Pr4O4(AsO4)Br", "space_group": "P4_2/m", "property": "Bader charges", "method": {"name": "r²SCAN, with Bader's analysis of the density", "program": "our DFT code", "known_error": "In our tests on ten compounds of lanthanides with 4f in the core, our DFT code's charge on the lanthanide was 0.03 to 0.08 e higher than VASP's, and no other element's differed by more."}, "notes": ["Sites are numbered by element in the order of the structure's list, and are given only where an element's atoms differ by 0.05 e or more.", "A Bader charge is not an oxidation state: in a salt it's usually smaller, and in an alloy it also counts how the atoms share the space.", "Our own script averages the atoms' charges, and gives any maximum of the density on a bond between two like atoms of a non-metal or metalloid to those atoms.", "The remaining notes are on the crystal's structure and ground state.", "Pr is calculated as trivalent, with its 4f electrons held in the core, so their moment and levels are left out. Its PAW file is pslibrary's, regenerated with an added f projector that was set by agreement with VASP.", "Pr's filled 4f level can really lie above the anions' bands, and narrow the gap greatly.", "The gap in r²SCAN is usually too narrow, unless a real 4f level lies inside it."], "values": {"mean_charges_e": {"Pr": 2.21, "As": 2.81, "O": -1.36, "Br": -0.8}, "charges_of_unlike_sites_e": {"O1": -1.37, "O2": -1.43, "O3": -1.4, "O4": -1.32, "O5": -1.32, "O6": -1.31, "O7": -1.4}, "mean_basin_volumes_Å3": {"Pr": 18.0, "As": 7.4, "O": 14.6, "Br": 39.2}}, "structure": {"cell": {"a": 8.402, "c": 13.361}, "sites": [["Pr", "8k", 0.013, 0.2438, 0.1669], ["Pr", "8k", 0.2437, 0.5166, 0.3316], ["As", "4j", 0.2526, 0.9558, 0], ["O", "2e", 0, 0, 0.25], ["O", "2f", 0.5, 0.5, 0.25], ["O", "4i", 0, 0.5, 0.238], ["O", "4j", 0.0882, 0.8368, 0], ["O", "4j", 0.4163, 0.8361, 0], ["O", "8k", 0.0682, 0.7476, 0.396], ["O", "8k", 0.2488, 0.2555, 0.2694], ["Br", "4j", 0.2524, 0.4412, 0]], "relaxed_in": "r²SCAN", "starting_structure": "a calculated one from the Materials Project"}, "ground_state": {"method": "r²SCAN", "program": "our DFT code", "energy_above_hull_meV_per_atom": 0, "magnetic_order_without_4f_moments": "none"}, "run_times": {"this_property": ["Our DFT code, r²SCAN single point with Bader charges (56 atoms, 75 k-points): 61 s on 16 vCPUs (Intel Xeon)."]}}